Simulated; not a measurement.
{"formula": "Sr2La2MgTi3O12", "space_group": "P2_1/c", "property": "spin–orbit splittings at the band edges", "method": {"name": "r²SCAN with spin–orbit coupling", "program": "dft", "known_error": "In our tests on 11 semiconductors with no atom heavier than tellurium, r²SCAN's split-off energies were typically 5% under the measured ones (in Carrier and Wei, arXiv:cond-mat/0403409), while its gaps are usually too narrow, and its spin splittings have had only one test against measurement (Sakano et al., arXiv:1205.3005)."}, "notes": ["The bands, and so the gap, were made self-consistent with spin–orbit coupling, with no atom moved.", "The crystal has an inversion, which with time reversal keeps every level twofold, so no band's spins are split.", "The remaining notes are on the crystal's structure and ground state.", "The gap in r²SCAN is typically 20 to 30% too narrow, by our tests."], "structure": {"cell": {"a": 15.638, "b": 5.559, "c": 5.557, "beta": 89.93}, "sites": [["Sr", "4e", 0.3773, 0.0004, 0.5061], ["La", "4e", 0.1178, 0.5046, 0.0288], ["Mg", "2a", 0, 0, 0], ["Ti", "2b", 0.5, 0, 0], ["Ti", "4e", 0.2507, 0.0053, 0.0186], ["O", "4e", 0.0151, 0.6968, 0.8038], ["O", "4e", 0.1314, 0.0609, 0.9896], ["O", "4e", 0.2357, 0.7423, 0.7554], ["O", "4e", 0.2648, 0.2459, 0.7437], ["O", "4e", 0.3759, 0.5432, 0.4983], ["O", "4e", 0.4899, 0.2549, 0.7551]], "relaxed_in": "r²SCAN", "starting_structure": "a calculated one from the Materials Project"}, "values": {"r²SCAN_gap_without_the_coupling_eV": 2.26, "r²SCAN_gap_with_the_coupling_eV": 2.25, "valence_top_at": "Γ", "conduction_bottom_at": "Γ", "valence_spin_splitting_meV": 0, "valence_spin_splitting_coefficient_α_eV_Å": 0, "conduction_spin_splitting_meV": 0, "conduction_spin_splitting_coefficient_α_eV_Å": 0}, "ground_state": {"method": "r²SCAN", "program": "dft", "energy_above_hull_meV_per_atom": 21, "magnetic_order": "none"}, "notes_on_the_results": {"notes": ["Without the coupling, neither edge is a threefold level that lies clear of the other bands, so no split-off energy is given."]}, "run_times": {"this_property": ["r²SCAN+SOC single point with band energies (40 atoms, 18 k-points, with a search for the band edges over many further k-points): 87 s on 16 vCPUs (Intel Xeon)."]}}